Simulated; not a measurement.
{"formula": "Co4RhAl5", "space_group": "P4/mmm", "property": "magnetic moments under pressure", "method": {"name": "r²SCAN, from cells of slightly less and more volume with the shape and atoms relaxed, at 0 K", "program": "dft", "known_error": "In our tests of r²SCAN on three strongly magnetic metals, the net moment's fall with pressure was within 12% of the measured one in two of them, but three times too small in YFe₂, and in 29 crystals whose d ln m/d ln V was 1 or more, another meta-GGA found no magnetic order in half, and typically differed by a factor of two in the rest."}, "notes": ["The remaining notes are on the crystal's structure and ground state.", "r²SCAN puts the magnetic metals Cr, Fe and Co too low in energy beside many of their compounds, so one that has been made can seem unstable, most of all where that element is among its competing phases.", "r²SCAN can give a metal moments that are too large, or that the real one lacks, and can choose the wrong order."], "structure": {"cell": {"a": 2.88, "c": 14.176}, "sites": [["Co", "2g", 0, 0, 0.2057], ["Co", "2g", 0, 0, 0.4018], ["Rh", "1a", 0, 0, 0], ["Al", "1d", 0.5, 0.5, 0.5], ["Al", "2h", 0.5, 0.5, 0.109], ["Al", "2h", 0.5, 0.5, 0.3041]], "relaxed_in": "r²SCAN", "starting_structure": "a calculated one from the Alexandria database"}, "values": {"log_moment_slope_with_log_volume": 3.32, "hydrostatic_bulk_modulus_GPa": 188}, "ground_state": {"method": "r²SCAN", "program": "dft", "energy_above_hull_meV_per_atom": 8, "magnetic_order": "antiferromagnetic"}, "notes_on_the_results": {"notes": ["With 2% less and more volume (steps of 0.02 in ln V), and the shape and atoms relaxed, in the same magnetic order, the pressure changes by +3.94 and −3.58 GPa, which is a bulk modulus of 188 GPa. Each 1% of volume changes a by 0.36% and c by 0.28%.", "The integral of the spin density's size, which is 0.30 μB per atom, changes by −6.38% when squeezed and by +6.89% when stretched, so d ln m/d ln V is 3.32."]}, "run_times": {"this_property": ["r²SCAN relaxation in a fixed cell, 5 runs (20 atoms, 392 k-points, spin-polarised): from 25 s (1 step) to 58 s (3 steps) on 16 vCPUs (AMD EPYC), summing to 3.2 min."]}}